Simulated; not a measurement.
{"formula": "Nd5CuBi3", "space_group": "P6_3/mcm", "property": "orbital make-up of the electronic states", "method": {"name": "r²SCAN+rVV10, with Löwdin's projections of the states", "program": "our DFT code", "known_error": "In our tests on 61 crystals, our DFT code and VASP agreed within 0.05 eV on a centre and 1 point on a share nine times in ten, but another choice of orbitals often changes a share by 10 to 60% of itself, and typically moves a centre by 0.1 eV, or by 0.3 for an early metal's d and 0.7 for a metal's p."}, "notes": ["Our DFT code projects the states on free atoms' orbitals, made orthogonal by Löwdin's method, and our own script averages over energy, so counts and shares are approximate.", "A shell's centre is the mean energy of the middle 80% of its filled states, over all its element's atoms, and its marks are the means around their 10% and 90% points. Its count includes its share of the bonds, so a formally empty shell has one too.", "Energies are from the Fermi level, and states are counted down to −12 eV, or −17 for Nd 5d, Bi 6s and Bi 6p. A shell may have gaps between its marks, so its centre is a mean and needn't be a level. Weight in a distant band can pull a mark far out, and the centre too.", "Densities of states are of both spins, and are converged to about 5%, except beside narrow peaks and in dips. Those at the Fermi level are averaged over about 0.1 eV, so beside a steep edge they take in its tail.", "The rest of the states lies in shells that aren't named, such as most elements' outer s, or in no orbital, as between the atoms. Most metals' empty p shells aren't projected on, so their neighbours' counts and shares take in part of that weight.", "The d shell of Nd is wide enough to take in part of the neighbours' states, so its weight in the filled states and at the Fermi level can be too high.", "These states are calculated without spin–orbit coupling, which would split Bi 6p.", "The remaining notes are on the crystal's structure and ground state.", "Nd is calculated as trivalent, with its 4f electrons held in the core, so their moment and levels are left out. Its PAW file is pslibrary's, regenerated with an added f projector that was set by agreement with VASP.", "The ground state's values with spin–orbit coupling are our DFT code's without it, plus the changes that VASP finds in r²SCAN, since our DFT code can't add it with our PAW files that hold 4f electrons in the core."], "caution": "The crystal's structure or ground state is in some doubt; see the notes after the results.", "values": {"filled_shells": {"Nd 5d": {"electrons_per_atom": 2.3, "centre_eV": -1.78, "lower_mark_eV": -5.4, "upper_mark_eV": -0.2}, "Cu 3d": {"electrons_per_atom": 9.7, "centre_eV": -3.16, "lower_mark_eV": -3.5, "upper_mark_eV": -2.5}, "Bi 6s": {"electrons_per_atom": 1.6, "centre_eV": -11.02, "lower_mark_eV": -11.4, "upper_mark_eV": -10.3}, "Bi 6p": {"electrons_per_atom": 3.6, "centre_eV": -2.58, "lower_mark_eV": -3.9, "upper_mark_eV": -1.5}}, "states_at_the_fermi_level_per_eV_per_atom": 0.85, "mean_states_per_eV_per_atom_in_ranges_from_the_fermi_level": {"−1.5 to 0 eV": 0.46, "−0.3 to 0 eV": 0.93, "0 to 0.3 eV": 0.8, "0 to 1.5 eV": 0.65}, "shares_at_the_fermi_level_percent": {"Nd 5d": 87, "Bi 6p": 4, "Cu 3d": 1, "the rest": 8}, "states_at_the_fermi_level_per_eV_per_atom_of_its_element": {"Nd 5d": 1.33, "Cu 3d": 0.077, "Bi 6s": 0.011, "Bi 6p": 0.096}}, "structure": {"cell": {"a": 9.574, "c": 6.53}, "sites": [["Nd", "4d", "1/3", "2/3", 0], ["Nd", "6g", 0.2556, 0, 0.25], ["Cu", "2b", 0, 0, 0], ["Bi", "6g", 0.6162, 0, 0.25]], "relaxed_in": "r²SCAN+rVV10", "starting_structure": "a calculated one from the Materials Project"}, "ground_state": {"method": "r²SCAN+rVV10", "program": "our DFT code", "energy_above_hull_meV_per_atom": 19, "magnetic_order_without_4f_moments": "ferromagnetic", "kind_of_order_is_decided_in_this_method": false}, "notes_on_the_results": {"notes": ["Within 1.5 eV of the Fermi level the density of states, per eV and atom and averaged over about 0.1 eV, is highest (1.15) at the lower end of that range. Within 1.5 eV of the Fermi level it is lowest (0.053) at −1.05 eV.", "The remaining notes are on the crystal's structure and ground state.", "The magnetic order is undecided, since the lowest states are too close to rank with confidence. DFT often gives a metal weak moments, outside its 4f shells, that the real one lacks, so this one's may not be real. In the real crystal, ordered 4f spins can induce such weak moments, and set their order."]}, "run_times": {"this_property": ["Our DFT code, r²SCAN+rVV10 single point with density of states, 2 runs (18 atoms, 640-point k-mesh for the density of states, spin-polarised): 2.7 min (150 k-points) and 2.8 min (392 k-points) on 16 vCPUs (AMD EPYC)."]}}